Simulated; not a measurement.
{"formula": "Rb3Ag2F9", "space_group": "P-3m1", "property": "band gap", "method": {"name": "HSE06, without phonons or spin–orbit coupling", "program": "dft", "known_error": "We have no test on such magnets, and in our tests on 44 magnetic insulators of 3d metals HSE06 missed the measured gap by 0.7 eV on average."}, "notes": ["The remaining notes are on the crystal's structure and ground state.", "r²SCAN can choose the wrong magnetic order, or give one to a crystal that really has none."], "structure": {"cell": {"a": 6.042, "c": 7.615}, "sites": [["Rb", "1a", 0, 0, 0], ["Rb", "2d", "1/3", "2/3", 0.3649], ["Ag", "2d", "1/3", "2/3", 0.8426], ["F", "3e", 0.5, 0, 0], ["F", "6i", 0.1746, 0.8254, 0.6906]], "relaxed_in": "r²SCAN", "starting_structure": "a calculated one from the Alexandria database"}, "values": {"band_gap_eV": 2.84, "gap_type": "indirect, but nearly direct", "valence_top_at": "K", "conduction_bottom_at": "L", "least_direct_gap_eV": 2.85, "least_direct_gap_at": "L", "sizes_of_the_largest_moments_within_atomic_spheres_μB": {"Ag": 0.89, "F": 0.25}}, "ground_state": {"method": "r²SCAN", "program": "dft", "energy_above_hull_meV_per_atom": 26, "band_gap_eV": 1.22, "magnetic_order": "antiferromagnetic"}, "run_times": {"this_property": ["HSE06 single point with band energies (14 atoms, 36 k-points, bands at 4 k-points, spin-polarised): 72 s on 16 vCPUs (Intel Xeon)."]}}